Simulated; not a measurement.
{"formula": "MgZn4In", "space_group": "F-43m", "property": "orbital make-up of the electronic states", "method": {"name": "r²SCAN, with Löwdin's projections of the states", "program": "our DFT code", "known_error": "In our tests on 61 crystals, our DFT code and VASP agreed within 0.05 eV on a centre and 1 point on a share nine times in ten, but another choice of orbitals often changes a share by 10 to 60% of itself, and typically moves a centre by 0.1 eV, or by 0.3 for an early metal's d and 0.7 for a metal's p."}, "notes": ["Our DFT code projects the states on free atoms' orbitals, made orthogonal by Löwdin's method, and our own script averages over energy, so counts and shares are approximate.", "A shell's centre is the mean energy of the middle 80% of its filled states, over all its element's atoms, and its marks are the means around their 10% and 90% points. Its count includes its share of the bonds, so a formally empty shell has one too.", "In our tests against measurement (in arXiv:1505.05245 and arXiv:2007.11150), r²SCAN put the d states of Zn and Cd 1.6 to 3.2 eV too high.", "Energies are from the Fermi level, and states are counted down to −17 eV. A shell may have gaps between its marks, so its centre is a mean and needn't be a level. Weight in a distant band can pull a mark far out, and the centre too.", "Densities of states are of both spins, and are converged to about 5%, except beside narrow peaks and in dips. Those at the Fermi level are averaged over about 0.1 eV, so beside a steep edge they take in its tail.", "These states are calculated without spin–orbit coupling, which would split In 5p."], "caution": "Some of these results are doubtful; see the notes after them.", "structure": {"cell": {"a": 7.419}, "sites": [["Mg", "4a", 0, 0, 0], ["Zn", "16e", 0.6259, 0.6259, 0.6259], ["In", "4c", 0.25, 0.25, 0.25]], "relaxed_in": "r²SCAN", "starting_structure": "a calculated one from the Alexandria database"}, "values": {"filled_shells": {"Zn 3d": {"electrons_per_atom": 10.0, "centre_eV": -8.08, "lower_mark_eV": -8.6, "upper_mark_eV": -7.6}, "In 5s": {"electrons_per_atom": 1.7, "centre_eV": -5.86, "lower_mark_eV": -9.2, "upper_mark_eV": -1.1}, "In 5p": {"electrons_per_atom": 3.3, "centre_eV": -3.92, "lower_mark_eV": -8.0, "upper_mark_eV": -1.3}}, "states_at_the_fermi_level_per_eV_per_atom": 0.37, "mean_states_per_eV_per_atom_in_ranges_from_the_fermi_level": {"−1.5 to 0 eV": 0.29, "−0.3 to 0 eV": 0.32, "0 to 0.3 eV": 0.35, "0 to 1.5 eV": 0.34}, "shares_at_the_fermi_level_percent": {"In 5p": 14, "In 5s": 7, "Zn 3d": 2, "the rest": 76}, "states_at_the_fermi_level_per_eV_per_atom_of_its_element": {"Zn 3d": 0.011, "In 5s": 0.16, "In 5p": 0.32}}, "ground_state": {"method": "r²SCAN", "program": "our DFT code", "energy_above_hull_meV_per_atom": 74, "magnetic_order": "none"}, "notes_on_the_results": {"notes": ["Within 1.5 eV of the Fermi level the density of states, per eV and atom and averaged over about 0.1 eV, is highest (0.39) at −1.10 eV. Within 1.5 eV of the Fermi level it is lowest (0.14) at the lower end of that range.", "The rest of the states lies in shells that aren't named, such as most elements' outer s, or in no orbital, as between the atoms. At the Fermi level it is so large that the named shells are a poor description. Most metals' empty p shells aren't projected on, so their neighbours' counts and shares take in part of that weight."]}, "run_times": {"this_property": ["Our DFT code, r²SCAN single point with density of states (6 atoms, 8×8×8 k-mesh, 15×15×15 k-mesh for the density of states): 19 s on 4 vCPUs (AMD EPYC)."]}}